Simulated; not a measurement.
{"formula": "Ag2Au5Ge2", "space_group": "P-1", "property": "orbital make-up of the electronic states", "method": {"name": "r²SCAN, with Löwdin's projections of the states", "program": "our DFT code", "known_error": "In our tests on 61 crystals, our DFT code and VASP agreed within 0.05 eV on a centre and 1 point on a share nine times in ten, but another choice of orbitals often changes a share by 10 to 60% of itself, and typically moves a centre by 0.1 eV, or by 0.3 for an early metal's d and 0.7 for a metal's p."}, "notes": ["Our DFT code projects the states on free atoms' orbitals, made orthogonal by Löwdin's method, and our own script averages over energy, so counts and shares are approximate.", "A shell's centre is the mean energy of the middle 80% of its filled states, over all its element's atoms, and its marks are the means around their 10% and 90% points. Its count includes its share of the bonds, so a formally empty shell has one too.", "Energies are from the Fermi level, and states are counted down to −12 eV, or −17 for Ge 4s and Ge 4p. A shell may have gaps between its marks, so its centre is a mean and needn't be a level. Weight in a distant band can pull a mark far out, and the centre too.", "Densities of states are of both spins, and are converged to about 5%, except beside narrow peaks and in dips. Those at the Fermi level are averaged over about 0.1 eV, so beside a steep edge they take in its tail.", "The rest of the states lies in shells that aren't named, such as most elements' outer s, or in no orbital, as between the atoms. Most metals' empty p shells aren't projected on, so their neighbours' counts and shares take in part of that weight.", "These states are calculated without spin–orbit coupling, which would split Au 5d."], "caution": "The crystal's structure or ground state is in some doubt; see the notes after the results.", "structure": {"cell": {"a": 4.733, "b": 5.277, "c": 7.455, "alpha": 72.2, "beta": 88.5, "gamma": 68.5}, "sites": [["Ag", "2i", 0.1395, 0.795, 0.6818], ["Au", "1a", 0, 0, 0], ["Au", "2i", 0.2232, 0.5707, 0.3745], ["Au", "2i", 0.3116, 0.3429, 0.0655], ["Ge", "2i", 0.3762, 0.1889, 0.7394]], "relaxed_in": "r²SCAN", "starting_structure": "a calculated one from the Alexandria database"}, "values": {"filled_shells": {"Ag 4d": {"electrons_per_atom": 9.9, "centre_eV": -4.71, "lower_mark_eV": -6.2, "upper_mark_eV": -3.3}, "Au 5d": {"electrons_per_atom": 9.7, "centre_eV": -4.76, "lower_mark_eV": -6.5, "upper_mark_eV": -3.0}, "Ge 4s": {"electrons_per_atom": 1.7, "centre_eV": -8.44, "lower_mark_eV": -10.9, "upper_mark_eV": -1.5}, "Ge 4p": {"electrons_per_atom": 3.0, "centre_eV": -4.05, "lower_mark_eV": -7.2, "upper_mark_eV": -0.7}}, "states_at_the_fermi_level_per_eV_per_atom": 0.21, "mean_states_per_eV_per_atom_in_ranges_from_the_fermi_level": {"−1.5 to 0 eV": 0.31, "−0.3 to 0 eV": 0.24, "0 to 0.3 eV": 0.22, "0 to 1.5 eV": 0.29}, "shares_at_the_fermi_level_percent": {"Ge 4p": 35, "Au 5d": 18, "Ge 4s": 6, "Ag 4d": 4, "the rest": 37}, "states_at_the_fermi_level_per_eV_per_atom_of_its_element": {"Ag 4d": 0.034, "Au 5d": 0.067, "Ge 4s": 0.06, "Ge 4p": 0.33}}, "ground_state": {"method": "r²SCAN", "program": "our DFT code", "energy_above_hull_meV_per_atom": 122, "magnetic_order": "none"}, "notes_on_the_results": {"notes": ["Within 1.5 eV of the Fermi level the density of states, per eV and atom and averaged over about 0.1 eV, is highest (0.36) at +1.20 eV. Within 1.5 eV of the Fermi level it is lowest (0.20) at +0.05 eV.", "The remaining notes are on the crystal's structure and ground state.", "Started from a learned potential's guess instead, DFT relaxes the crystal into another form, with space group P-1 and 18.39 Å³ per atom, which is 12 meV per atom lower, and which the energy above the hull doesn't count."]}, "run_times": {"this_property": ["Our DFT code, r²SCAN single point with density of states (9 atoms, 320 k-points, 2,100-point k-mesh for the density of states): 87 s on 16 vCPUs (Intel Xeon)."]}}